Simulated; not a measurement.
{"formula": "HfAu3", "space_group": "Pmmn", "property": "relaxed structure and ground state", "method": {"name": "RPBE", "program": "dft", "in_general": "The crystal is relaxed with density functional theory in a plane-wave PAW code, using RPBE, a GGA functional, with spin. DFT starts from a learned potential's guess (PET-MAD or PET-OMat) where that lies near the starting structure, and from the starting structure too where the guess goes far. A few collinear magnetic orders are tried wherever a moment survives, and the relaxation keeps the starting symmetry unless such an order lowers it. All this is at 0 K, for perfectly ordered crystals, without zero-point energy, spin–orbit coupling, a Hubbard U or long-range dispersion forces."}, "structure": {"origin_choice": 2, "cell": {"a": 4.898, "b": 6.161, "c": 4.992}, "sites": [["Hf", "2a", 0.25, 0.25, 0.1611], ["Au", "2b", 0.25, 0.75, 0.1553], ["Au", "4e", 0.25, 0.5017, 0.6642]], "relaxed_in": "RPBE", "starting_structure": "a calculated one from the Materials Project", "before_relaxation": {"space_group": "Pmmn", "origin_choice": 2, "cell": {"a": 4.835, "b": 6.029, "c": 4.912}, "sites": [["Hf", "2a", 0.25, 0.25, 0.1597], ["Au", "2b", 0.25, 0.75, 0.1541], ["Au", "4e", 0.25, 0.5019, 0.6632]]}}, "values": {"volume_Å3_per_atom": 18.83, "density_g_per_cm3": 16.96, "formation_energy_eV_per_atom": -0.464, "band_gap_eV": 0.0, "magnetic_order": "none"}, "notes_on_the_results": {"notes": ["Relaxed HfAu₃: space group Pmmn, 8 atoms in the primitive cell, 18.83 Å³ per atom, 16.96 g/cm³", "Neighbours: Hf has 12 Au at 2.91 to 3.08 Å [anticuboctahedron]. Au1 has 8 Au (2 at 2.89, 2 at 2.97 and 4 at 3.04 Å) and 4 Hf (2 at 2.91 and 2 at 3.08 Å) [anticuboctahedron]. Au2 has 8 Au at 2.89 to 3.10 Å and 4 Hf (1 at 2.93, 1 at 2.95 and 2 at 3.02 Å) [anticuboctahedron].", "Formation energy: −0.464 eV per atom, from hcp Hf (space group P6_3/mmc) and fcc Au (space group Fm-3m).", "Magnetism: no moments. No lower state came from starting with parallel or opposed spins.", "Band gap (RPBE): none, so it is a metal. The density of states at the Fermi level, averaged over about 0.1 eV, is 0.45 per eV per atom."]}, "run_times": {"this_calculation": ["RPBE single point, 12 runs: from 6 s (8 atoms, 200 k-points, light settings) to 45 s (16 atoms, 108 k-points, spin-polarised, light settings) on 4 vCPUs, summing to 3.5 min.", "RPBE single point, 2 runs (16 atoms, spin-polarised, light settings): 14 s (120 k-points) and 37 s (5×5×5 k-mesh) on 16 vCPUs.", "RPBE relaxation (8 atoms, 240 k-points, 6 steps): 23 s on 4 vCPUs (AMD EPYC).", "RPBE single point with band energies (8 atoms, 300 k-points, bands at 270 k-points): 16 s on 4 vCPUs (AMD EPYC).", "Together these used 30 vCPU-minutes."]}}